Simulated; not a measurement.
{"formula": "Ti4NbC4", "space_group": "I4/m", "property": "plasma frequency and Fermi velocity", "method": {"name": "r²SCAN", "program": "The DFT code and BoltzTraP2 26.3.1", "known_error": "In our tests on 28 metals, its plasma frequencies missed the measured ones by 13% in the median and were mostly too high, most of all in the magnets Fe and FeSn, at 1.7 and 2.6 times the measured."}, "notes": ["BoltzTraP2 interpolated the bands from 282 irreducible k-points. The sums over the Fermi surface are at 300 K, without spin–orbit coupling. The plasma frequency is Drude's, unscreened. All electrons are taken to have one mean free path λ, which isn't calculated. Correlations that make electrons heavier are left out."], "structure": {"cell": {"a": 6.932, "c": 4.303}, "sites": [["Ti", "8h", 0.1848, 0.3889, 0], ["Nb", "2a", 0, 0, 0], ["C", "8h", 0.099, 0.7005, 0]], "relaxed_in": "r²SCAN", "starting_structure": "a calculated one from the Alexandria database"}, "values": {"plasma_frequency_eV": 3.67, "rms_fermi_velocity_1e5_m_per_s": 3.75, "resistivity_times_mean_free_path_1e-16_ohm_m2": 14.4, "lowest_plasma_frequency_eV": 3.16, "highest_plasma_frequency_eV": 3.9, "resistivity_times_mean_free_path_along_best_axis_1e-16_ohm_m2": 13.0, "resistivity_times_mean_free_path_along_worst_axis_1e-16_ohm_m2": 18.5}, "ground_state": {"method": "r²SCAN", "program": "dft", "energy_above_hull_meV_per_atom": 41, "magnetic_order": "none"}, "notes_on_the_results": {"notes": ["The plasma frequency is 3.90 eV in the ab plane and 3.16 along c, with a root mean square of 3.67. On their own k-mesh, these sums have 0.42 states per eV and atom at the Fermi level.", "The resistivity times λ is 13.0 × 10⁻¹⁶ Ω m² in the ab plane and 18.5 along c, with a harmonic mean of 14.4."]}, "run_times": {"this_property": ["r²SCAN single point with band energies (9 atoms, 500 k-points, bands at 112 k-points): 14 s on 4 vCPUs (AMD EPYC).", "r²SCAN single point with band energies, 2 runs (9 atoms, 500 k-points): 8 s (bands at 320 k-points) and 9 s (bands at 282 k-points) on 16 vCPUs (AMD EPYC).", "BoltzTraP2, band interpolation and Boltzmann transport, 2 runs (9 atoms, 3 bands): 4 s (112 irreducible k-points) and 4 s (282 irreducible k-points) on 4 vCPUs (AMD EPYC).", "Together these used 6.0 vCPU-minutes."]}}